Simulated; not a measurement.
{"series": "recombinative desorption, as the site's atoms change (reaction: Br* + H* → HBr(g); crystal: Ge; face: (111)-2×2 with adatoms; cover of the other sites: none; site: an adatom and the nearest rest atom)", "what_changes": "the site's atoms", "about": "These values are gathered from the members' own records, and the series may have further members that aren't given here. A pair of members is compared in the methods that have both. The methods disagree on it if two put it in opposite orders, each by more than any stated margin, and it's otherwise too close to tell if one is within that margin. Signs are counted likewise. A percentage is null where the mean size is within the margin. Agreement between methods doesn't show that they're right.", "quantities": [{"quantity": "the largest rise on the whole way from the reactants to the products, any desorption included, in eV", "methods_and_checks": ["Plane-wave PAW DFT on slabs in the DFT code, with no zero-point terms. A learned potential proposed the structures, r²SCAN+rVV10 converged them, and any other method is a single point on those. This sort of step missed our check against measurements. Against 6 measured barriers to the desorption of H₂ from Si, Ge and diamond, and of HCl and HBr from Ge, with zero-point terms added and the lowest of our mechanisms for each, r²SCAN+rVV10 was off by 0.33 eV on average (15% of their mean size), and too high in 4. On the same structures the error was 0.34 eV (15%) in HSE06-D3(BJ), 0.43 eV (19%) in rev-vdW-DF2, 0.49 eV (21%) in RPBE. Of 8 differences over 0.3 eV between those cases, r²SCAN+rVV10 had the right sign in 8, and was off by 0.63 eV (39%) on average. Most of the references rest on desorption peaks with an assumed prefactor, and are uncertain by about 15%. The largest misses, on diamond, are each for one mechanism. RPBE has no dispersion term, so can put a state that dispersion binds, as it does a large adsorbed molecule, far too high. The methods' agreement is therefore also counted without it."], "members": [{"member": "at an adatom and the nearest rest atom (Ge–Br and Ge–H)", "note": "No saddle was found.", "r²SCAN+rVV10": 1.64, "HSE06-D3(BJ)": 1.71, "rev-vdW-DF2": 1.32, "RPBE": 1.15}, {"member": "at an adatom and the nearest rest atom (Ge–Br and Sn–H)", "r²SCAN+rVV10": 1.22, "HSE06-D3(BJ)": 1.3, "rev-vdW-DF2": 0.9, "RPBE": 0.9}], "agreement": {"margin": 0.03, "all methods but RPBE": {"on_each_member's_sign": {"agree": 2, "disagree": 0}, "on_each_pair's_order": {"agree": 1, "disagree": 0}}, "all methods": {"on_each_member's_sign": {"agree": 2, "disagree": 0}, "on_each_pair's_order": {"agree": 1, "disagree": 0}}, "HSE06-D3(BJ) against r²SCAN+rVV10": {"on_each_member's_sign": {"agree": 2, "disagree": 0}, "on_each_pair's_order": {"agree": 1, "disagree": 0}, "mean_difference": 0.075, "mean_absolute_difference_as_percent_of_the_mean_size": 5.2, "mean_absolute_difference_in_changes_between_members_as_percent_of_their_mean_size": 2.4}, "rev-vdW-DF2 against r²SCAN+rVV10": {"on_each_member's_sign": {"agree": 2, "disagree": 0}, "on_each_pair's_order": {"agree": 1, "disagree": 0}, "mean_difference": -0.32, "mean_absolute_difference_as_percent_of_the_mean_size": 22.4, "mean_absolute_difference_in_changes_between_members_as_percent_of_their_mean_size": 0.0}, "RPBE against r²SCAN+rVV10": {"on_each_member's_sign": {"agree": 2, "disagree": 0}, "on_each_pair's_order": {"agree": 1, "disagree": 0}, "mean_difference": -0.405, "mean_absolute_difference_as_percent_of_the_mean_size": 28.3, "mean_absolute_difference_in_changes_between_members_as_percent_of_their_mean_size": 40.5}}}, {"quantity": "the reaction energy, in eV", "methods_and_checks": ["Plane-wave PAW DFT on slabs in the DFT code, with no zero-point terms. A learned potential proposed the structures, r²SCAN+rVV10 converged them, and any other method is a single point on those. This sort of step missed our check against measurements. Against 6 measured barriers to the desorption of H₂ from Si, Ge and diamond, and of HCl and HBr from Ge, with zero-point terms added and the lowest of our mechanisms for each, r²SCAN+rVV10 was off by 0.33 eV on average (15% of their mean size), and too high in 4. On the same structures the error was 0.34 eV (15%) in HSE06-D3(BJ), 0.43 eV (19%) in rev-vdW-DF2, 0.49 eV (21%) in RPBE. Of 8 differences over 0.3 eV between those cases, r²SCAN+rVV10 had the right sign in 8, and was off by 0.63 eV (39%) on average. Most of the references rest on desorption peaks with an assumed prefactor, and are uncertain by about 15%. The largest misses, on diamond, are each for one mechanism. RPBE has no dispersion term, so can put a state that dispersion binds, as it does a large adsorbed molecule, far too high. The methods' agreement is therefore also counted without it."], "members": [{"member": "at an adatom and the nearest rest atom (Ge–Br and Ge–H)", "r²SCAN+rVV10": 1.64, "HSE06-D3(BJ)": 1.71, "rev-vdW-DF2": 1.32, "RPBE": 1.15}, {"member": "at an adatom and the nearest rest atom (Ge–Br and Sn–H)", "r²SCAN+rVV10": 1.22, "HSE06-D3(BJ)": 1.3, "rev-vdW-DF2": 0.9, "RPBE": 0.72}], "agreement": {"margin": 0.03, "all methods but RPBE": {"on_each_member's_sign": {"agree": 2, "disagree": 0}, "on_each_pair's_order": {"agree": 1, "disagree": 0}}, "all methods": {"on_each_member's_sign": {"agree": 2, "disagree": 0}, "on_each_pair's_order": {"agree": 1, "disagree": 0}}, "HSE06-D3(BJ) against r²SCAN+rVV10": {"on_each_member's_sign": {"agree": 2, "disagree": 0}, "on_each_pair's_order": {"agree": 1, "disagree": 0}, "mean_difference": 0.075, "mean_absolute_difference_as_percent_of_the_mean_size": 5.2, "mean_absolute_difference_in_changes_between_members_as_percent_of_their_mean_size": 2.4}, "rev-vdW-DF2 against r²SCAN+rVV10": {"on_each_member's_sign": {"agree": 2, "disagree": 0}, "on_each_pair's_order": {"agree": 1, "disagree": 0}, "mean_difference": -0.32, "mean_absolute_difference_as_percent_of_the_mean_size": 22.4, "mean_absolute_difference_in_changes_between_members_as_percent_of_their_mean_size": 0.0}, "RPBE against r²SCAN+rVV10": {"on_each_member's_sign": {"agree": 2, "disagree": 0}, "on_each_pair's_order": {"agree": 1, "disagree": 0}, "mean_difference": -0.495, "mean_absolute_difference_as_percent_of_the_mean_size": 34.6, "mean_absolute_difference_in_changes_between_members_as_percent_of_their_mean_size": 2.4}}}]}